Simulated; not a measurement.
{"formula": "KUSi2O7", "space_group": "P4/mbm", "property": "relaxed structure and formation energy", "method": {"name": "r²SCAN+U (U = 1 eV on uranium)", "program": "dft", "known_error": "On oxides and halides of Ce and uranium in our tests, it missed measured formation enthalpies by 0.04 eV per atom on average."}, "notes": ["A learned potential took the relaxation's first steps, and DFT finished it. No distortion of lower symmetry was looked for, except any that an order of spins or orbitals brings, so the crystal may be unstable against one.", "The values with spin–orbit coupling rest on a further run, with no atom moved and the spins started along c. All the others leave it out.", "The hull is built from a list of measured and predicted phases of these elements, in the same method. Most of those were relaxed by a learned potential and then loosely by DFT, which in a few left the potential's cell as it was.", "The energies of the metals with a U, and of O₂, F₂ and Cl₂, each have a shift that is fitted to measured formation enthalpies.", "A label such as O1 counts that element's sites, in the structure's order.", "The formation energy is relative to bcc K, uranium's fitted energy, diamond Si and O₂'s fitted energy.", "Our list of phases has no other structure of this formula, so none was compared.", "The moments on uranium are the spins alone, without the orbital moment, which opposes the spin and is usually as large or larger. The real moments on uranium, and their order, may be quite different, or they may vanish.", "Uranium has no stable isotope, so this crystal is radioactive.", "The formation energy isn't corrected for spin–orbit coupling.", "In our tests on UO₂, CeO₂ and CeF₃, the gap in r²SCAN+U was about 1 to 3 eV too narrow (against the measured gaps in Chen and Kaltsoyannis, J. Phys. Chem. C 126, 11426, 2022; Lukens et al., Chemical Science, 2023; and Itoh et al., Journal of Luminescence, 2009).", "With spin–orbit coupling a gap in r²SCAN+U is usually too narrow, so it needn't be nearer the real one than the gap without.", "r²SCAN+U can choose the wrong magnetic order, or give one to a crystal that really has none."], "caution": "Some of these results are doubtful; see the notes after them.", "values": {"formation_energy_eV_per_atom": -3.178, "energy_above_hull_meV_per_atom": 0, "band_gap_eV": 2.7, "gap_is_direct": true, "least_direct_gap_eV": 2.7, "density_g_per_cm3": 4.22, "volume_Å3_per_atom": 15.93, "magnetic_order": "antiferromagnetic", "kind_of_order_is_decided_in_this_method": true, "net_moment_μB_per_formula_unit": 0.0, "band_gap_with_spin_orbit_eV": 2.25, "dimensions_of_bonding": 3, "is_polar": false, "nearest_neighbours_Å": {"Si–O": 1.61, "U–O": 2.07, "K–O": 3.0}, "neighbours": {"K": "12 O at 3.00 to 3.37 Å", "U": "6 O (1 at 2.07, 1 at 2.08 and 4 at 2.18 Å) [UO₆ octahedron, angles 86 to 94°]", "Si": "4 O (3 at 1.61 and 1 at 1.64 Å) [SiO₄ tetrahedron]", "O1": "2 U at 2.08 Å (180° apart) and 4 K at 3.37 Å", "O2": "2 U at 2.07 Å (180° apart)", "O3": "2 Si at 1.64 Å (143° apart) and 2 K at 3.09 Å", "O4": "2 Si at 1.61 Å (178° apart)", "O5": "1 Si at 1.61 Å, 1 U at 2.18 Å and 2 K at 3.00 and 3.14 Å"}, "shortest_distances_of_other_pairs_Å": {"Si–Si": 3.11, "K–Si": 3.63, "U–Si": 3.69, "K–U": 3.96}, "lowest_mixture_of_other_formulas": [{"formula": "K3U3Si2O13", "space_group": "P-62c", "share_of_atoms": 0.636, "formation_energy_eV_per_atom": -3.181, "structure_is_from": "the Materials Project"}, {"formula": "SiO2", "space_group": "P3_221", "share_of_atoms": 0.364, "formation_energy_eV_per_atom": -3.12, "structure_is_from": "the Materials Project"}], "energy_above_that_mixture_meV_per_atom": -18}, "measured": ["Measured at 293 K: a = 9.143 Å and c = 8.259 Å (Journal of the American Chemical Society, 2005; COD 4100432). The relaxed volume is 1.5% larger. In the measured cell, the relaxed fractional coordinates put every atom within 0.03 Å of its measured place.", "Measured: volume 15.69 Å³/atom (293 K, diffraction)."], "structure": {"cell": {"a": 9.192, "c": 8.293}, "sites": [["K", "4g", 0.1801, 0.6801, 0], ["U", "4e", 0, 0, 0.2503], ["Si", "8k", 0.3804, 0.8804, 0.3054], ["O", "2a", 0, 0, 0], ["O", "2b", 0, 0, 0.5], ["O", "4f", 0, 0.5, 0.243], ["O", "4h", 0.3785, 0.8785, 0.5], ["O", "16l", 0.0728, 0.2249, 0.2319]], "relaxed_in": "r²SCAN+U (U = 1 eV on uranium)", "before_relaxation": {"source": "a measured one from the Crystallography Open Database", "space_group": "P4/mbm", "cell": {"a": 9.143, "c": 8.259}, "sites": [["K", "4g", 0.1785, 0.6785, 0], ["U", "4e", 0, 0, 0.2506], ["Si", "8k", 0.3804, 0.8804, 0.3058], ["O", "2a", 0, 0, 0], ["O", "2b", 0, 0, 0.5], ["O", "4f", 0, 0.5, 0.2429], ["O", "4h", 0.3782, 0.8782, 0.5], ["O", "16l", 0.0734, 0.2245, 0.2329]]}}, "notes_on_the_results": {"notes": ["Its formula gives only the ratio of its atoms. Judged by their distances, some form Si4O12 groups.", "Through its 6 O, U shares corners with 2 U (U–O–U 180°) and 4 Si. Through its 4 O, Si shares corners with 2 U and 2 Si (Si–O–Si 143 to 178°). That count leaves out K.", "The relaxed crystal is itself among the listed phases, one from the Materials Project, and the Materials Project or the COD lists a sample in its space group.", "Occupations of the f shells' natural orbitals, out of 1 for each spin, with U = 1 eV on uranium: U, majority 1.00, 0.27, 0.18 × 2, 0.08 × 2, 0.06 and minority 0.19, 0.14 × 2, 0.08 × 2, 0.06, 0.00. These 5f orbitals are found without spin–orbit coupling, which would mix them, so the real states are combinations of them.", "The electrons with a U may settle in several states, and this is the lowest that a search found in this cell.", "The band gap is direct, at M. The valence bands are as high at Γ, to within 0.01 eV.", "Its band edges weren't searched for again with spin–orbit coupling, so its gap with that may be too wide."]}, "run_times": {"relaxation_and_ground_state": ["The learned potential PET-OMat, first guess at the structure, which DFT may not use (44 atoms): 9 s on 4 vCPUs (AMD EPYC).", "r²SCAN+U single point, 18 runs (spin-polarised): from 23 s (44 atoms, 3×3×3 k-mesh, light settings) to 1.8 min (44 atoms, 54 k-points) on 16 vCPUs (AMD EPYC), summing to 15 min.", "r²SCAN+U single point, 3 runs (44 atoms, light settings): from 62 s (3×3×3 k-mesh) to 69 s (8 k-points, spin-polarised) on 4 vCPUs (AMD EPYC), summing to 3.2 min.", "r²SCAN+U search for the lowest filling of the orbitals, 2 runs (44 atoms, 4 k-points, spin-polarised, light settings): 40 s to 7.3 min each on 4 vCPUs (AMD EPYC).", "r²SCAN+U relaxation (44 atoms, 3×3×3 k-mesh, spin-polarised, 9 steps): 3.6 min on 16 vCPUs (AMD EPYC).", "r²SCAN+U single point with band energies, 3 runs (44 atoms, spin-polarised): from 77 s (3×3×3 k-mesh, bands at 10 k-points) to 3.9 min (54 k-points, bands at 53 k-points) on 16 vCPUs (AMD EPYC), summing to 8.2 min.", "r²SCAN+U+SOC single point with band energies (44 atoms, 3×3×3 k-mesh, bands at 10 k-points): 8.3 min on 16 vCPUs (AMD EPYC).", "Together these used 10 vCPU-hours."]}}